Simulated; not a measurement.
{"formula": "HfNb4Mn5", "space_group": "P4/mmm", "property": "Bader charges", "method": {"name": "r²SCAN, with Bader's analysis of the density", "program": "our DFT code", "known_error": "In our tests on over 100 crystals, our DFT code's and VASP's mean charges of an element differed by 0.01 e in the median, and by about 0.3 e at most, in perchlorates, where our DFT code's match a calculation with all the electrons."}, "notes": ["Sites are numbered by element in the order of the structure's list, and are given only where an element's atoms differ by 0.05 e or more.", "A Bader charge is not an oxidation state: in a salt it's usually smaller, and in an alloy it also counts how the atoms share the space.", "Our own script averages the atoms' charges, and gives any maximum of the density on a bond between two like atoms of a non-metal or metalloid to those atoms.", "Electrons between the atoms, as in an electride, count as an atom's unless the density has a maximum there.", "The values leave out spin–orbit coupling."], "values": {"mean_charges_e": {"Hf": 1.16, "Nb": 0.72, "Mn": -0.81}, "charges_of_unlike_sites_e": {"Mn1": -0.72, "Mn2": -0.95, "Mn3": -0.71}, "mean_basin_volumes_Å3": {"Hf": 13.8, "Nb": 14.3, "Mn": 14.7}}, "structure": {"cell": {"a": 3.065, "c": 15.369}, "sites": [["Hf", "1a", 0, 0, 0], ["Nb", "2g", 0, 0, 0.2014], ["Nb", "2g", 0, 0, 0.4005], ["Mn", "1d", 0.5, 0.5, 0.5], ["Mn", "2h", 0.5, 0.5, 0.1077], ["Mn", "2h", 0.5, 0.5, 0.3033]], "relaxed_in": "r²SCAN", "starting_structure": "a calculated one from the Alexandria database"}, "ground_state": {"method": "r²SCAN", "program": "our DFT code", "energy_above_hull_meV_per_atom": 94, "magnetic_order": "none"}, "run_times": {"this_property": ["Our DFT code, r²SCAN single point with Bader charges (10 atoms, 676 k-points): 19 s on 4 vCPUs (AMD EPYC)."]}}